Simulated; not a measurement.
{"formula": "AgCu2VSe4", "space_group": "P-42m", "property": "second-order optical susceptibility", "method": {"name": "r²SCAN perturbation theory to third order, for the electrons at low frequency with the ions held", "program": "The DFT code, with our own scripts for the figures over directions", "known_error": "In our tests on CdTe, ZnGeP₂, GaAs and ZnO, whose gaps in r²SCAN are under 1.5 eV, the largest entries were 1.2, 1.2, 1.35 and 3.2 times those measured with infrared light (ZnO's by Zu et al., arXiv:2304.14532), and a smaller entry was far rougher."}, "notes": ["The response has local fields but no excitons, and keeps r²SCAN's own gap, which is about 0.9 eV on its k-mesh, though a mesh can miss the band edges.", "d is half of χ⁽²⁾, in Voigt's notation with x, y and z along a, b and c. Symmetry, and Kleinman's at low frequency, gives the entries that aren't listed, and all change sign in the inverted crystal.", "A powder's d is Kurtz and Perry's root mean square over orientations, which ignores phase matching. The largest d is a size, without its sign.", "Copper's filled 3d levels lie too high in r²SCAN, which often makes the gap far too narrow, so the electrons' response may be several times too large.", "The remaining notes are on the crystal's structure and ground state.", "r²SCAN puts Cu's and Ag's filled d levels too high, so such a compound's gap is typically 0.6 to 1.1 eV too narrow, and can close."], "values": {"powder_d_pm_per_V": 1.49, "largest_d_with_pump_and_harmonic_polarised_alike_pm_per_V": 2.04, "light_polarised_for_that_d": "at θ = 55° from z and φ = 45° from x", "d_pm_per_V": {"d14": -1.77}, "refractive_indices_for_light_polarised": {"across c": 2.714, "along c": 2.572}, "miller_ratio_pm_per_V": 0.007}, "structure": {"cell": {"a": 5.614, "c": 6.082}, "sites": [["Ag", "1a", 0, 0, 0], ["Cu", "2f", 0.5, 0, 0.5], ["V", "1c", 0, 0, 0.5], ["Se", "4n", 0.2466, 0.2466, 0.2834]], "relaxed_in": "r²SCAN", "starting_structure": "a calculated one, made by putting other elements into a structure from the Materials Project or the Crystallography Open Database and relaxing it with the learned potential PET-OMat"}, "ground_state": {"method": "r²SCAN", "program": "dft", "energy_above_hull_meV_per_atom": 0, "magnetic_order": "none"}, "notes_on_the_results": {"notes": ["Miller's ratio is the powder's d over the cube of the mean linear susceptibility. The run bounds its own numerical error at 0.01 pm/V in an entry of d."]}, "run_times": {"this_property": ["r²SCAN DFPT Raman tensors and χ⁽²⁾ with their ground state (8 atoms, 4×4×4 k-mesh, 6×6×6 k-mesh for the density and further k-points of its own for the field's response): 64 s on 16 vCPUs (Intel Xeon)."]}}